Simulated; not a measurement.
{"formula": "ScPd2Zn", "space_group": "Fm-3m", "property": "orbital make-up of the electronic states", "method": {"name": "r²SCAN, with Löwdin's projections of the states", "program": "our DFT code", "known_error": "In our tests on 61 crystals, our DFT code and VASP agreed within 0.05 eV on a centre and 1 point on a share nine times in ten, but another choice of orbitals often changes a share by 10 to 60% of itself, and typically moves a centre by 0.1 eV, or by 0.3 for an early metal's d and 0.7 for a metal's p."}, "notes": ["Our DFT code projects the states on free atoms' orbitals, made orthogonal by Löwdin's method, and our own script averages over energy, so counts and shares are approximate.", "A shell's centre is the mean energy of the middle 80% of its filled states, over all its element's atoms, and its marks are the means around their 10% and 90% points. Its count includes its share of the bonds, so a formally empty shell has one too.", "In our tests against measurement (in arXiv:1505.05245 and arXiv:2007.11150), r²SCAN put the d states of Zn and Cd 1.6 to 3.2 eV too high.", "Energies are from the Fermi level, and states are counted down to −12 eV, or −17 for Sc 3d and Zn 3d. A shell may have gaps between its marks, so its centre is a mean and needn't be a level. Weight in a distant band can pull a mark far out, and the centre too.", "Densities of states are of both spins, and are converged to about 5%, except beside narrow peaks and in dips. Those at the Fermi level are averaged over about 0.1 eV, so beside a steep edge they take in its tail.", "The d shell of Sc is wide enough to take in part of the neighbours' states, so its weight in the filled states and at the Fermi level can be too high."], "caution": "Some of these results are doubtful; see the notes after them.", "structure": {"cell": {"a": 6.317}, "sites": [["Sc", "4a", 0, 0, 0], ["Pd", "8c", 0.25, 0.25, 0.25], ["Zn", "4b", 0.5, 0.5, 0.5]], "relaxed_in": "r²SCAN", "starting_structure": "a calculated one from the Open Quantum Materials Database"}, "values": {"filled_shells": {"Sc 3d": {"electrons_per_atom": 1.8, "centre_eV": -2.77, "lower_mark_eV": -5.4, "upper_mark_eV": -0.3}, "Pd 4d": {"electrons_per_atom": 9.4, "centre_eV": -3.5, "lower_mark_eV": -4.8, "upper_mark_eV": -2.4}, "Zn 3d": {"electrons_per_atom": 10.0, "centre_eV": -7.31, "lower_mark_eV": -7.4, "upper_mark_eV": -6.9}}, "states_at_the_fermi_level_per_eV_per_atom": 0.56, "mean_states_per_eV_per_atom_in_ranges_from_the_fermi_level": {"−1.5 to 0 eV": 0.35, "−0.3 to 0 eV": 0.6, "0 to 0.3 eV": 0.54, "0 to 1.5 eV": 0.53}, "shares_at_the_fermi_level_percent": {"Sc 3d": 35, "Pd 4d": 19, "the rest": 46}, "states_at_the_fermi_level_per_eV_per_atom_of_its_element": {"Sc 3d": 0.78, "Pd 4d": 0.21, "Zn 3d": 0.007}}, "ground_state": {"method": "r²SCAN", "program": "our DFT code", "energy_above_hull_meV_per_atom": 14, "magnetic_order": "none"}, "notes_on_the_results": {"notes": ["Within 1.5 eV of the Fermi level the density of states, per eV and atom and averaged over about 0.1 eV, is highest (0.66) at −0.35 eV. Within 1.5 eV of the Fermi level it is lowest (0.17) at −0.75 eV.", "The rest of the states lies in shells that aren't named, such as most elements' outer s, or in no orbital, as between the atoms. At the Fermi level it is so large that the named shells are a poor description. Most metals' empty p shells aren't projected on, so their neighbours' counts and shares take in part of that weight.", "The remaining notes are on the crystal's structure and ground state.", "The crystal lies 14 meV per atom above another structure of this formula, one from OQMD in space group I4/mmm."]}, "run_times": {"this_property": ["Our DFT code, r²SCAN single point with density of states (4 atoms, 10×10×10 k-mesh, 18×18×18 k-mesh for the density of states): 11 s on 4 vCPUs (AMD EPYC)."]}}